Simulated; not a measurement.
{"formula": "RbRa2Fe2F9", "space_group": "P1", "property": "electric field gradients and quadrupole couplings", "method": {"name": "r²SCAN+U (U = 2.5 eV on Fe)", "program": "dft", "known_error": "In our tests on 74 crystals, none a known magnet or with a U, 83 quadrupole couplings lay typically 10% from the measured ones, but small ones can be far off, and in four salts with nearly degenerate d orbitals Fe's Mössbauer splittings were mostly 1.6 to 3 times too large."}, "notes": ["The gradients are for atoms at rest. Vzz is the tensor's principal value of largest size. A coupling is the size of eQVzz/h, for the isotope's tabulated quadrupole moment Q (Stone, IAEA, INDC(NDS)-0833, 2021). A site's number counts its element's sites in the structure's order.", "We haven't compared a gradient at Ra1 and Ra2 with measurement, so the known error doesn't cover it.", "The gradients are those of the magnetic state, whose order, uneven filling of the orbitals or slight distortion can give a site a gradient or an asymmetry that the structure's symmetry forbids. Where it makes a site's atoms differ, the largest is given. An NQR line leaves out the hyperfine field of that order, which would split it.", "The values leave out spin–orbit coupling.", "The remaining notes are on the crystal's structure and ground state.", "Nearly all the compounds of Ra from which the hull is built are copies of like elements' compounds, so a missing competing phase is likelier than usual.", "In our tests on five chlorides and bromides, the gap in r²SCAN with a U was up to 1.5 eV too narrow. We have tested no fluoride, whose gap may be several eV too narrow.", "r²SCAN+U can choose the wrong magnetic order, or give one to a crystal that really has none.", "With a U, an order of the d orbitals can distort a crystal far more than it really does."], "caution": "Some of these results are doubtful; see the notes after them.", "structure": {"cell": {"a": 5.922, "b": 5.986, "c": 7.873, "alpha": 90.47, "beta": 112.05, "gamma": 119.06}, "sites": [["Rb", "1a", 0, 0, 0], ["Ra", "1a", 0.425, 0.2154, 0.6424], ["Ra", "1a", 0.8406, 0.4212, 0.2643], ["Fe", "1a", 0.2156, 0.6122, 0.8264], ["Fe", "1a", 0.6412, 0.822, 0.4649], ["F", "1a", 0.3846, 0.9389, 0.3226], ["F", "1a", 0.3858, 0.4315, 0.3284], ["F", "1a", 0.3872, 0.7019, 0.6297], ["F", "1a", 0.485, 0.4841, 0.9577], ["F", "1a", 0.4868, 0.0011, 0.9564], ["F", "1a", 0.898, 0.9368, 0.3276], ["F", "1a", 0.9157, 0.725, 0.6454], ["F", "1a", 0.924, 0.2265, 0.6293], ["F", "1a", 0.9686, 0.4786, 0.957]], "relaxed_in": "r²SCAN+U (U = 2.5 eV on Fe)", "starting_structure": "a guess, made by putting other elements into another crystal's structure, with its cell estimated from like compounds, by learned potentials and a fit to DFT's volumes"}, "values": {"sites": {"Rb": {"Vzz_1e21_V_per_m2": -0.84, "asymmetry": 0.04, "Vzz_axis": "at 25° to its shortest bond (to F)", "isotope": "87Rb", "quadrupole_coupling_size_MHz": 2.72, "highest_NQR_line_MHz": 1.36}, "Ra1": {"Vzz_1e21_V_per_m2": -28.0, "asymmetry": 0.05}, "Ra2": {"Vzz_1e21_V_per_m2": -8.9, "asymmetry": 0.25}, "Fe1": {"Vzz_1e21_V_per_m2": 18.4, "asymmetry": 0.07}, "Fe2": {"Vzz_1e21_V_per_m2": 17.3, "asymmetry": 0.15}, "F1": {"Vzz_1e21_V_per_m2": 3.69, "asymmetry": 0.59}, "F2": {"Vzz_1e21_V_per_m2": 3.23, "asymmetry": 0.83}, "F3": {"Vzz_1e21_V_per_m2": 5.82, "asymmetry": 0.16}, "F4": {"Vzz_1e21_V_per_m2": 4.46, "asymmetry": 0.35}, "F5": {"Vzz_1e21_V_per_m2": 4.64, "asymmetry": 0.25}, "F6": {"Vzz_1e21_V_per_m2": 3.2, "asymmetry": 0.86}, "F7": {"Vzz_1e21_V_per_m2": 6.11, "asymmetry": 0.21}, "F8": {"Vzz_1e21_V_per_m2": 5.48, "asymmetry": 0.1}, "F9": {"Vzz_1e21_V_per_m2": 4.91, "asymmetry": 0.02}}}, "ground_state": {"method": "r²SCAN+U", "program": "dft", "energy_above_hull_meV_per_atom": 6, "magnetic_order": "ferrimagnetic"}, "notes_on_the_results": {"notes": ["Where the asymmetry is near 1, Vzz's sign and axis say little.", "The remaining notes are on the crystal's structure and ground state.", "The crystal's structure is within 0.1 Å of space group Cm.", "The crystal's relaxation began in space group R3m with 14 atoms in the primitive cell, and didn't keep that symmetry.", "Its opposed Fe moments are equal, as in an antiferromagnet, and it counts as ferrimagnetic only because no symmetry relates their sites.", "The electrons with a U may settle in several states, and this is the lowest that a search found in this cell."]}, "run_times": {"this_property": ["r²SCAN+U single point with electric field gradients (14 atoms, 168 k-points, spin-polarised): 1.7 min on 16 vCPUs (Intel Xeon)."]}}